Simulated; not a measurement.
{"formula": "Ra2EuSbO6", "space_group": "Fm-3m", "property": "relaxed structure and formation energy", "method": {"name": "r²SCAN", "program": "dft", "known_error": "On oxides and halides in our tests, it missed measured formation enthalpies by 0.07 eV per atom and volumes by 1% on average."}, "notes": ["DFT took every step of the relaxation. No distortion of lower symmetry was looked for, except any that an order of spins or orbitals brings, so the crystal may be unstable against one.", "The hull is built from a list of measured and predicted phases of these elements, in the same method. Most of those were relaxed by a learned potential and then loosely by DFT, which in a few left the potential's cell as it was.", "Nearly all the compounds of Ra from which the hull is built are copies of like elements' compounds, so a missing competing phase is likelier than usual.", "r²SCAN puts Eu's filled 4f levels too high, which narrows the gap of a compound of divalent Eu or closes it, and its volume can be 5% too small. It also binds trivalent Eu too weakly, by about 0.6 eV for each Eu atom beyond its usual error, in our test against measurement.", "Radium has no stable isotope, so this crystal is radioactive.", "Beside the open 4f shell of trivalent Ce, Eu or Yb, the gap in r²SCAN usually opens at the 4f levels, and was 4 to 8 times too narrow in our tests on five oxides.", "The calculation leaves out spin–orbit coupling, which may narrow its gap.", "r²SCAN can choose the wrong magnetic order, or give one to a crystal that really has none."], "caution": "Some of these results are doubtful; see the notes after them.", "structure": {"cell": {"a": 8.598}, "sites": [["Ra", "8c", 0.25, 0.25, 0.25], ["Eu", "4a", 0, 0, 0], ["Sb", "4b", 0.5, 0.5, 0.5], ["O", "24e", 0.2668, 0, 0]], "relaxed_in": "r²SCAN", "before_relaxation": {"source": "a guess, made by putting other elements into another crystal's structure, with its cell estimated from like compounds, by learned potentials and a fit to DFT's volumes", "space_group": "R-3", "cell": {"a": 6.128, "c": 14.935}, "sites": [["Ra", "6c", 0, 0, 0.2509], ["Eu", "3a", 0, 0, 0], ["Sb", "3b", 0, 0, 0.5], ["O", "18f", 0.0227, 0.4851, 0.245]]}}, "values": {"formation_energy_eV_per_atom": -2.684, "energy_above_hull_meV_per_atom": 0, "cohesive_energy_eV_per_atom": 5.15, "band_gap_eV": 0.37, "gap_is_direct": false, "least_direct_gap_eV": 0.47, "density_g_per_cm3": 8.59, "volume_Å3_per_atom": 15.89, "magnetic_order": "ferromagnetic", "kind_of_order_is_decided_in_this_method": false, "net_moment_μB_per_formula_unit": 6.0, "dimensions_of_bonding": 3, "is_polar": false, "nearest_neighbours_Å": {"Sb–O": 2.0, "Eu–O": 2.29, "Ra–O": 3.04}, "neighbours": {"Ra": "12 O at 3.04 Å [RaO₁₂ cuboctahedron]", "Eu": "6 O at 2.29 Å [EuO₆ octahedron]", "Sb": "6 O at 2.00 Å [SbO₆ octahedron]", "O": "1 Sb at 2.00 Å, 1 Eu at 2.29 Å and 4 Ra at 3.04 Å"}, "shortest_distances_of_other_pairs_Å": {"Ra–Eu": 3.72, "Ra–Sb": 3.72}, "lowest_mixture_of_other_formulas": [{"formula": "Ra4Sb2O9", "space_group": "P6_3/mmc", "share_of_atoms": 0.75, "formation_energy_eV_per_atom": -2.391, "structure_is_by_analogy": true}, {"formula": "Eu2O3", "space_group": "Ia-3", "share_of_atoms": 0.25, "formation_energy_eV_per_atom": -3.137}], "energy_above_that_mixture_meV_per_atom": -107}, "notes_on_the_results": {"notes": ["The crystal's relaxation began in space group R-3 with 10 atoms in the primitive cell, and ended within 0.03 Å of the higher symmetry of space group Fm-3m.", "Through its 12 O, Ra shares faces with 6 Ra, 4 Eu and 4 Sb, and corners with 12 Ra. Through its 6 O, Eu shares faces with 8 Ra, and corners with 6 Sb. Through its 6 O, Sb shares faces with 8 Ra, and corners with 6 Eu.", "The formation energy is relative to bcc Ra, distorted bcc Eu (antiferromagnetic in r²SCAN), rhombohedral Sb and O₂ molecules.", "No other structure of this formula was found to lie lower.", "Its Eu has a moment of about 6 μB, which marks it as trivalent, or nearly so. The real trivalent ion has no moment in its ground state, since its orbital moment, which is left out here, cancels its spin. r²SCAN also puts its one empty majority-spin 4f level at or just above the Fermi level, which closes any real gap or makes it far too narrow.", "The magnetic order is undecided, since the states that were compared may fill their orbitals differently.", "Both edges of the gap belong to the majority spin. The least direct gap within one spin lies at L.", "Its bands and formation energy have no values with spin–orbit coupling, since the further runs for that didn't find the crystal's gap again, even without the coupling. In r²SCAN their gaps are 0.36 eV with it and none without it, on their own k-mesh."]}, "run_times": {"relaxation_and_ground_state": ["r²SCAN single point, 3 runs (10 atoms, spin-polarised): from 21 s (4×4×4 k-mesh, light settings) to 77 s (6×6×6 k-mesh) on 4 vCPUs (Intel Xeon), summing to 2.3 min.", "r²SCAN single point, 4 runs (20 atoms, spin-polarised): from 34 s (32 k-points, light settings) to 4.2 min (108 k-points) on 16 vCPUs (Intel Xeon), summing to 6.4 min.", "r²SCAN relaxation, 6 runs (spin-polarised): from 31 s (10 atoms, 6×6×6 k-mesh, 2 steps) to 12 min (20 atoms, 108 k-points, 5 steps) on 16 vCPUs (Intel Xeon), summing to 32 min.", "r²SCAN relaxation (20 atoms, 64 k-points, spin-polarised, 12 steps): 13 min on 32 vCPUs (Intel Xeon).", "r²SCAN single point with band energies, 3 runs (10 atoms, 6×6×6 k-mesh, spin-polarised): from 16 s (bands at 33 k-points) to 56 s (bands at 145 k-points) on 16 vCPUs (Intel Xeon), summing to 1.9 min.", "r²SCAN single point with band energies (10 atoms, 4×4×4 k-mesh, bands at 13 k-points, spin-polarised): 33 s on 4 vCPUs (Intel Xeon).", "r²SCAN+SOC single point with band energies (10 atoms, 4×4×4 k-mesh, bands at 13 k-points): 4.5 min on 16 vCPUs (Intel Xeon).", "Together these used 19 vCPU-hours."]}}